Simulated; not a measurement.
{"formula": "CeNi2Al5", "space_group": "Immm", "property": "electric field gradients and quadrupole couplings", "method": {"name": "r²SCAN", "program": "our DFT code", "known_error": "In our tests on 74 crystals, none a known magnet or with a U, 83 quadrupole couplings lay typically 10% from the measured ones, but small ones can be far off, and in four salts with nearly degenerate d orbitals Fe's Mössbauer splittings were mostly 1.6 to 3 times too large."}, "notes": ["The gradients are for atoms at rest. Vzz is the tensor's principal value of largest size. A coupling is the size of eQVzz/h, for the isotope's tabulated quadrupole moment Q (Stone, IAEA, INDC(NDS)-0833, 2021). A site's number counts its element's sites in the structure's order.", "Spin–orbit coupling is left out, which can move the gradients at and beside Ce. In our tests it moved some heavy elements' by next to nothing, and Bi's in Bi₂Se₃ by over half.", "The gradient at Ni is less sure than the known error says. In our repeats of gradients over 0.3 × 10²¹ V/m² that passed our other checks, our DFT code's and VASP's sizes differed by over a quarter at 17 of 48 sites of Ni and 12 of 44 of Ir, against 4% of all others.", "The gradients are those of the magnetic state, whose order, uneven filling of the orbitals or slight distortion can give a site a gradient or an asymmetry that the structure's symmetry forbids. Where it makes a site's atoms differ, the largest is given. An NQR line leaves out the hyperfine field of that order, which would split it.", "The remaining notes are on the crystal's structure and ground state.", "r²SCAN leaves the 4f electron of trivalent Ce at the Fermi level, which can make an insulator a metal. A partly filled 4f shell has several states in r²SCAN, and a calculation can end in one that is up to 0.1 eV per atom above the lowest.", "r²SCAN can give a metal moments that are too large, or that the real one lacks, and can choose the wrong order."], "caution": "Some of these results are doubtful; see the notes after them.", "structure": {"cell": {"a": 3.983, "b": 7.007, "c": 9.531}, "sites": [["Ce", "2a", 0, 0, 0], ["Ni", "4j", 0.5, 0, 0.2614], ["Al", "2d", 0.5, 0, 0.5], ["Al", "8l", 0, 0.1893, 0.3409]], "relaxed_in": "r²SCAN", "starting_structure": "a measured one from the Crystallography Open Database"}, "values": {"sites": {"Ce": {"Vzz_1e21_V_per_m2": null}, "Ni": {"Vzz_1e21_V_per_m2": 1.93, "asymmetry": 0.48, "isotope": "61Ni", "quadrupole_coupling_size_MHz": 7.57, "highest_NQR_line_MHz": 3.93}, "Al1": {"Vzz_1e21_V_per_m2": -4.65, "asymmetry": 0.04, "Vzz_axis": "along c (towards a neighbouring Ni)", "isotope": "27Al", "quadrupole_coupling_size_MHz": 16.5, "highest_NQR_line_MHz": 4.95}, "Al2": {"Vzz_1e21_V_per_m2": 1.82, "asymmetry": 0.99, "isotope": "27Al", "quadrupole_coupling_size_MHz": 6.45, "highest_NQR_line_MHz": 1.71}}}, "ground_state": {"method": "r²SCAN", "program": "our DFT code", "energy_above_hull_meV_per_atom": 0, "magnetic_order": "antiferromagnetic"}, "notes_on_the_results": {"notes": ["In 10²¹ V/m², Vzz comes out as +12.4 (asymmetry 0.16) at Ce. That isn't given as a value, since the f shell may be partly filled, and this calculation can't be relied on for which of its orbitals are filled.", "By Löwdin's projections, Al1's p orbital along the axis of Vzz holds 0.88 electrons, and the two across it 0.67 each on average; Al2's p orbital along the axis of Vzz holds 0.72 electrons, and the two across it 0.79 each on average. These counts move charge from anions to cations, so they compare only between sites with like neighbours, and to about 0.03 electron. In our tests such counts followed large changes of a gradient, but not always those of about 10%.", "At Ni, a coarser mesh of k-points may change the gradient by up to a quarter, or by 0.04 × 10²¹ V/m² where it is small.", "Where the asymmetry is near 1, Vzz's sign and axis say little."]}, "run_times": {"this_property": ["Our DFT code, r²SCAN single point with electric field gradients, 2 runs (16 atoms, spin-polarised): 58 s (400 k-points) and 2.5 min (864 k-points) on 16 vCPUs (AMD EPYC).", "Our DFT code, r²SCAN single point (16 atoms, 540 k-points, spin-polarised): 1.9 min on 16 vCPUs (AMD EPYC).", "Together these used 86 vCPU-minutes."]}}